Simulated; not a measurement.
{"formula": "La7RhPt4", "space_group": "Cm", "property": "plasma frequency and Fermi velocity", "method": {"name": "r²SCAN", "program": "The DFT code and BoltzTraP2 26.3.1", "known_error": "In our tests on 28 metals, its plasma frequencies missed the measured ones by 13% in the median and were mostly too high, most of all in the magnets Fe and FeSn, at 1.7 and 2.6 times the measured."}, "notes": ["BoltzTraP2 interpolated the bands from 3692 irreducible k-points. The sums over the Fermi surface are at 300 K, without spin–orbit coupling. The plasma frequency is Drude's, unscreened. All electrons are taken to have one mean free path λ, which isn't calculated. Correlations that make electrons heavier are left out."], "structure": {"cell": {"a": 13.914, "b": 4.128, "c": 12.679, "beta": 105.02}, "sites": [["La", "2a", 0, 0, 0], ["La", "2a", 0.0764, 0, 0.3071], ["La", "2a", 0.2328, 0, 0.8637], ["La", "2a", 0.3879, 0, 0.4117], ["La", "2a", 0.477, 0, 0.7234], ["La", "2a", 0.6914, 0, 0.577], ["La", "2a", 0.7731, 0, 0.1409], ["Rh", "2a", 0.621, 0, 0.9343], ["Pt", "2a", 0.0366, 0, 0.5428], ["Pt", "2a", 0.4292, 0, 0.1754], ["Pt", "2a", 0.7323, 0, 0.3596], ["Pt", "2a", 0.8506, 0, 0.7865]], "relaxed_in": "r²SCAN", "starting_structure": "a calculated one from the Alexandria database"}, "values": {"plasma_frequency_eV": 2.32, "rms_fermi_velocity_1e5_m_per_s": 2.96, "resistivity_times_mean_free_path_1e-16_ohm_m2": 28.7, "lowest_plasma_frequency_eV": 2.12, "highest_plasma_frequency_eV": 2.55, "resistivity_times_mean_free_path_along_best_axis_1e-16_ohm_m2": 24.7, "resistivity_times_mean_free_path_along_worst_axis_1e-16_ohm_m2": 33.6}, "ground_state": {"method": "r²SCAN", "program": "dft", "energy_above_hull_meV_per_atom": 15, "magnetic_order": "none"}, "notes_on_the_results": {"notes": ["The plasma frequency is 2.55 eV at 11° from the normal to the ab plane, 2.29 at 11° from a and 2.12 along b, with a root mean square of 2.32. On their own k-mesh, these sums have 0.69 states per eV and atom at the Fermi level.", "The resistivity times λ is 24.7 × 10⁻¹⁶ Ω m² at 10° from the normal to the ab plane, 29.4 at 10° from a and 33.6 along b, with a harmonic mean of 28.7."]}, "run_times": {"this_property": ["r²SCAN single point with band energies, 13 runs (12 atoms, 120 k-points): from 31 s (bands at 64 k-points) to 2.2 min (bands at 923 k-points) on 16 vCPUs (AMD EPYC), summing to 18 min.", "BoltzTraP2, band interpolation and Boltzmann transport, 4 runs (12 atoms, 8 bands): from 2 s (64 irreducible k-points) to 7 s (1,334 irreducible k-points) on 4 vCPUs (AMD EPYC), summing to 16 s.", "BoltzTraP2, band interpolation and Boltzmann transport (12 atoms, 8 bands, 3,692 irreducible k-points): 28 s on 32 vCPUs (AMD EPYC).", "Together these used 5.2 vCPU-hours."]}}